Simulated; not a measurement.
{"formula": "K2CaSi4O10", "space_group": "P-1", "property": "refractive index and optical absorption", "method": {"name": "r²SCAN by independent particles, moved to HSE06's gap, without excitons, local fields, phonons or spin–orbit coupling", "program": "dft", "known_error": "In our tests on 54 crystals with direct gaps over 1.2 eV, it missed the refractive index measured below the gap by 3% on average, while Abbe numbers were about a quarter too high, and absorption near the edge was often only half the measured."}, "notes": ["The onsets share the error of HSE06's gap. In our tests on 19 crystals other than halides to which it gave over 6 eV, HSE06 missed the measured gap, mostly an edge of absorption, by 0.65 eV on average, and was usually too narrow.", "The remaining notes are on the crystal's structure and ground state.", "The gap in r²SCAN is typically 20 to 30% too narrow, by our tests."], "values": {"refractive_index_at_long_wavelengths": 1.52, "electronic_permittivity": 2.32, "refractive_index_at_589_nm": 1.53, "birefringence_at_long_wavelengths": 0.009, "birefringence_at_589_nm": 0.009, "abbe_number": 73, "onset_of_direct_absorption_at_1_per_μm_eV": 6.64, "onset_above_band_gap_eV": 0.45, "onset_of_direct_absorption_at_10_per_μm_eV": 8.21, "direct_absorption_at_589_nm_per_μm": 0, "efficiency_of_an_ideal_solar_cell_0.5_μm_thick_by_direct_absorption_percent": 0.0}, "structure": {"cell": {"a": 7.094, "b": 8.455, "c": 10.266, "alpha": 104.63, "beta": 100.65, "gamma": 113.55}, "sites": [["K", "2i", 0.1567, 0.3191, 0.4991], ["K", "2i", 0.2087, 0.6893, 0.9254], ["Ca", "2i", 0.2562, 0.2073, 0.0922], ["Si", "2i", 0.1204, 0.8798, 0.2403], ["Si", "2i", 0.281, 0.6146, 0.3106], ["Si", "2i", 0.3129, 0.1419, 0.751], ["Si", "2i", 0.4106, 0.8159, 0.6383], ["O", "2i", 0.0728, 0.1302, 0.6902], ["O", "2i", 0.0806, 0.9104, 0.093], ["O", "2i", 0.1359, 0.6863, 0.2192], ["O", "2i", 0.1782, 0.3975, 0.2421], ["O", "2i", 0.2722, 0.6729, 0.4733], ["O", "2i", 0.2776, 0.9332, 0.6716], ["O", "2i", 0.3466, 0.0467, 0.361], ["O", "2i", 0.4039, 0.2124, 0.9178], ["O", "2i", 0.4215, 0.7065, 0.7408], ["O", "2i", 0.4658, 0.2776, 0.682]], "relaxed_in": "r²SCAN", "starting_structure": "a calculated one from the Open Quantum Materials Database"}, "ground_state": {"method": "r²SCAN", "program": "dft", "energy_above_hull_meV_per_atom": 0, "magnetic_order": "none"}, "notes_on_the_results": {"notes": ["Every transition is moved up by 1.11 eV, which makes the least direct gap 6.23 eV, as in HSE06. The band gap in HSE06 is 6.19 eV, and without phonons nothing is absorbed between the two.", "The transition across r²SCAN's least direct gap, at Γ, is weak: its Kane energy 2|p|²/m is 0.04 eV, as a mean over polarisations. The first transition at that point whose mean Kane energy is 1 eV or more lies 1.61 eV higher.", "Direct absorption that is under 1 per μm, but can still matter in a thick piece, begins at the least direct gap of 6.23 eV.", "Some polarisation reaches 1 per μm at 6.52 eV, and at 7.00 eV all of them do, a spread of 0.48 eV. The first polarisation lies at 6° from a and the last at 9° from c, 88° apart.", "Up to 13 eV, the mean ε₂, smoothed by 0.1 eV, has a peak of 2.3 at 11.7 eV."]}, "run_times": {"this_property": ["HSE06 single point with band energies (34 atoms, 18 k-points, bands at 7 k-points): 29 s on 32 vCPUs (AMD EPYC).", "r²SCAN single point with independent-particle optics (34 atoms, 40 k-points, 222 bands, k·p interpolation between the k-points): 25 s on 16 vCPUs (AMD EPYC).", "r²SCAN single point with independent-particle optics (34 atoms, 40 k-points, 1 k-point for the optics, 77 empty bands): 17 s on 16 vCPUs (Intel Xeon).", "Together these used 27 vCPU-minutes."]}}